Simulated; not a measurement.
{"formula": "AgAuZn6", "space_group": "P-6m2", "property": "orbital make-up of the electronic states", "method": {"name": "r²SCAN, with Löwdin's projections of the states", "program": "our DFT code", "known_error": "In our tests on 61 crystals, our DFT code and VASP agreed within 0.05 eV on a centre and 1 point on a share nine times in ten, but another choice of orbitals often changes a share by 10 to 60% of itself, and typically moves a centre by 0.1 eV, or by 0.3 for an early metal's d and 0.7 for a metal's p."}, "notes": ["Our DFT code projects the states on free atoms' orbitals, made orthogonal by Löwdin's method, and our own script averages over energy, so counts and shares are approximate.", "A shell's centre is the mean energy of the middle 80% of its filled states, over all its element's atoms, and its marks are the means around their 10% and 90% points. Its count includes its share of the bonds, so a formally empty shell has one too.", "In our tests against measurement (in arXiv:1505.05245 and arXiv:2007.11150), r²SCAN put the d states of Zn and Cd 1.6 to 3.2 eV too high.", "Energies are from the Fermi level, and states are counted down to −12 eV, or −17 for Zn 3d. A shell may have gaps between its marks, so its centre is a mean and needn't be a level. Weight in a distant band can pull a mark far out, and the centre too.", "Densities of states are of both spins, and are converged to about 5%, except beside narrow peaks and in dips. Those at the Fermi level are averaged over about 0.1 eV, so beside a steep edge they take in its tail.", "These states are calculated without spin–orbit coupling, which would split Au 5d."], "caution": "Some of these results are doubtful; see the notes after them.", "values": {"filled_shells": {"Ag 4d": {"electrons_per_atom": 9.8, "centre_eV": -5.65, "lower_mark_eV": -7.3, "upper_mark_eV": -4.7}, "Au 5d": {"electrons_per_atom": 9.8, "centre_eV": -5.42, "lower_mark_eV": -7.4, "upper_mark_eV": -4.0}, "Zn 3d": {"electrons_per_atom": 10.0, "centre_eV": -7.95, "lower_mark_eV": -8.5, "upper_mark_eV": -7.2}}, "states_at_the_fermi_level_per_eV_per_atom": 0.2, "mean_states_per_eV_per_atom_in_ranges_from_the_fermi_level": {"−1.5 to 0 eV": 0.27, "−0.3 to 0 eV": 0.22, "0 to 0.3 eV": 0.2, "0 to 1.5 eV": 0.19}, "shares_at_the_fermi_level_percent": {"Au 5d": 3, "Ag 4d": 2, "Zn 3d": 2, "the rest": 94}, "states_at_the_fermi_level_per_eV_per_atom_of_its_element": {"Ag 4d": 0.032, "Au 5d": 0.047, "Zn 3d": 0.004}}, "structure": {"cell": {"a": 5.571, "c": 4.4}, "sites": [["Ag", "1a", 0, 0, 0], ["Au", "1d", "1/3", "2/3", 0.5], ["Zn", "3j", 0.5035, 0.4965, 0], ["Zn", "3k", 0.8326, 0.1674, 0.5]], "relaxed_in": "r²SCAN", "starting_structure": "a calculated one from the Alexandria database"}, "ground_state": {"method": "r²SCAN", "program": "our DFT code", "energy_above_hull_meV_per_atom": 15, "magnetic_order": "none"}, "notes_on_the_results": {"notes": ["Within 1.5 eV of the Fermi level the density of states, per eV and atom and averaged over about 0.1 eV, is highest (0.32) at the lower end of that range. Within 1.5 eV of the Fermi level it is lowest (0.15) at +1.10 eV.", "The rest of the states lies in shells that aren't named, such as most elements' outer s, or in no orbital, as between the atoms. At the Fermi level it is so large that the named shells are a poor description. Most metals' empty p shells aren't projected on, so their neighbours' counts and shares take in part of that weight."]}, "run_times": {"this_property": ["Our DFT code, r²SCAN single point with density of states (8 atoms, 8×8×8 k-mesh, 2,940-point k-mesh for the density of states): 58 s on 4 vCPUs (AMD EPYC)."]}}